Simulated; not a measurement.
{"formula": "MnTeO4", "space_group": "P2/c", "property": "band gap", "method": {"name": "HSE06, without phonons or spin–orbit coupling, but for the values that name the coupling", "program": "dft", "known_error": "In our tests on eight chalcogenides of divalent manganese, HSE06 missed the measured gap by 0.3 eV on average, and was about 1 eV too narrow in the one oxide."}, "notes": ["HSE06 can hold up moments and open a false gap in a compound that is really a metal, as many with one d electron or a mixed valence are.", "That is with the moments along c, and is only an estimate, since a magnet's band edges may be other states in the two methods.", "Coordinates of k are in the reciprocal axes of the conventional cell.", "The remaining notes are on the crystal's structure and ground state.", "r²SCAN+U can choose the wrong magnetic order, or give one to a crystal that really has none."], "structure": {"cell": {"a": 4.849, "b": 5.718, "c": 5.123, "beta": 93.62}, "sites": [["Mn", "2e", 0, 0.1578, 0.25], ["Te", "2f", 0.5, 0.6615, 0.25], ["O", "4g", 0.2449, 0.1283, 0.602], ["O", "4g", 0.2881, 0.3974, 0.0619]], "relaxed_in": "r²SCAN+U (U = 1.7 eV on Mn)", "starting_structure": "a calculated one from the Open Quantum Materials Database"}, "values": {"band_gap_eV": 1.34, "gap_type": "indirect", "valence_top_at": "zone-boundary point k = (0.5, 0.5, 0)", "conduction_bottom_at": "Γ", "least_direct_gap_eV": 1.9, "least_direct_gap_at": "Γ", "band_gap_with_spin_orbit_eV": 1.35, "sizes_of_the_largest_moments_within_atomic_spheres_μB": {"Mn": 4.19}}, "ground_state": {"method": "r²SCAN+U", "program": "dft", "energy_above_hull_meV_per_atom": 24, "band_gap_eV": 0.48, "band_gap_with_spin_orbit_eV": 0.49, "magnetic_order": "antiferromagnetic"}, "notes_on_the_results": {"notes": ["The gap with spin–orbit coupling is HSE06's, plus the 0.01 eV that the coupling adds to the gap in r²SCAN+U on this structure."]}, "run_times": {"this_property": ["HSE06 single point with band energies (12 atoms, 54 k-points, bands at 4 k-points, spin-polarised): 35 s on 16 vCPUs (AMD EPYC)."]}}